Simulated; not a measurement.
{"material": "amorphous In₇₇Ge₁₅Al₈ oxide", "family": "amorphous oxide semiconductors", "design": {"base": "In", "second": "Al", "second_percent": 8, "third": "Ge", "third_percent": 15, "fourth": null, "fourth_percent": 0}, "nominal_atomic_percent": {"Al": 3.11, "Ge": 5.83, "In": 29.9, "O": 61.17}, "method": "One cell of this glass, which learned potentials quenched from the melt and DFT then relaxed. One cell's values scatter about the glass's. Springs kept the hot anions from pairing. So fast a quench leaves more disorder than a real glass has, and the composition may really crystallise or unmix. VASP then calculated the cells in r²SCAN+rVV10 at one k-point, without spin. A cell counts as relaxed if no force is over 0.15 eV/Å. A learned potential proposes how the ions follow a strain or a field, and directions in which it slides are pinned. That can leave one cell's modulus a fifth too high. The moduli are Voigt's averages, an upper bound. Neighbours are counted within 1.32 times the cation's usual distance to its three nearest anions, and their means are over the cations. The mean bond length averages each kind of bond's median. The formation energy is from the elements' crystals and molecules, whose runs had their own cutoff and k-meshes, with no correction. The electrons' responses are plain r²SCAN's. The spectrum is of independent electrons on a finer mesh, with the empty bands raised by HSE06's shift. Tauc's line is fitted where α is 30,000 to 200,000 per cm, and no gap is given where it ends well below the cells' lowest transitions. The index is at 633 nm, from ε∞ in a finite field, with that spectrum's dispersion.", "check_against_measurements": {"summary": "Against measurements on dense films and bulk glasses of oxides and oxynitrides, this method's mean error, and its root-mean-square error in a change, were: density 1% low and 5% (45 cases); Young's modulus 18% low and 21% (29 cases); index 1% high and 3% (34 cases); dielectric constant κ 3% low and 37% (76 cases); Tauc gap 13% low and 23% (31 cases, and 1 with no value). Over amorphous materials of all sorts, they were 1% high and 2% for 50 bond lengths, and 1% high and 13% for 53 coordination numbers. No formation energy or thermal conductivity was compared.", "properties": {"density": {"bar": "met", "least_change_taken_as_resolved": "12%"}, "Young's modulus": {"bar": "missed, with an error in a change of 21% (23% among films), against a bar of 11% and 64% for predicting no change", "least_change_taken_as_resolved": "26%"}, "refractive index": {"bar": "missed, with an error in a change of 4.1% among films, against a bar of 3.5% and 19% for predicting no change", "least_change_taken_as_resolved": "7%"}, "dielectric constant κ": {"bar": "missed, with an error in a change of 37% (45% among films), against a bar of 15% and 90% for predicting no change", "least_change_taken_as_resolved": "57%"}, "mean bond length": {"bar": "missed, with an error in a change of 2.7% among films, against a bar of 2% and 22% for predicting no change", "least_change_taken_as_resolved": "4%"}, "mean coordination number": {"bar": "missed, with an error in a change of 13% (15% among films), against a bar of 10% and 69% for predicting no change", "least_change_taken_as_resolved": "17%"}}}, "atoms_in_the_cell": {"Al": 4, "Ge": 5, "In": 30, "O": 61}, "density_g_per_cm3": 6.328, "youngs_modulus_gpa": 104.062, "mean_coordination": 5.436, "mean_bond_length_angstrom": 2.097, "formation_energy_ev_per_atom": -1.932, "bulk_modulus_gpa": 95.158, "shear_modulus_gpa": 39.485, "failures": [], "structure_from_the_learned_potential": {"cubic_cell_side_angstrom": 10.895, "positions_angstrom": {"Al": [[10.822, 1.688, 8.033], [10.843, 7.795, 6.762], [2.259, 10.175, 8.706], [5.476, 2.963, 1.705]], "Ge": [[8.372, 4.586, 2.088], [4.101, 9.669, 6.723], [0.082, 8.378, 2.623], [4.483, 4.452, 8.92], [2.725, 7.412, 3.062]], "In": [[2.918, 10.02, 0.904], [5.178, 1.153, 9.33], [0.886, 10.816, 5.283], [2.806, 6.348, 6.05], [7.513, 5.894, 9.576], [4.604, 6.316, 1.052], [10.379, 7.893, 9.925], [8.057, 3.2, 7.427], [2.48, 7.269, 9.438], [8.558, 5.779, 4.855], [1.244, 1.946, 2.459], [5.346, 4.173, 5.652], [10.817, 5.073, 8.124], [6.438, 0.235, 1.217], [5.714, 9.043, 3.579], [5.452, 8.567, 9.805], [4.135, 1.058, 3.797], [8.473, 2.766, 10.576], [10.116, 10.878, 0.324], [6.563, 0.537, 6.015], [6.503, 7.584, 6.533], [1.88, 2.002, 10.154], [8.401, 1.68, 3.331], [2.503, 3.032, 6.94], [8.265, 10.864, 8.545], [8.076, 7.771, 1.352], [0.002, 3.39, 5.044], [8.913, 9.302, 5.188], [0.656, 5.177, 1.167], [3.204, 4.244, 3.238]], "O": [[1.55, 7.239, 7.43], [4.016, 4.887, 7.276], [8.499, 1.089, 1.236], [1.331, 9.018, 9.747], [7.524, 9.71, 6.923], [2.127, 0.509, 3.766], [10.05, 8.891, 1.194], [8.569, 3.839, 3.696], [7.231, 8.047, 4.67], [3.666, 2.426, 2.329], [3.3, 0.225, 9.991], [1.167, 0.646, 8.689], [1.357, 4.696, 6.285], [3.774, 5.626, 9.994], [7.845, 0.071, 4.476], [9.902, 6.997, 8.06], [10.769, 6.66, 2.545], [10.441, 1.659, 3.825], [6.187, 4.322, 9.06], [4.983, 4.605, 2.082], [3.755, 8.943, 8.468], [3.749, 8.148, 0.124], [4.902, 10.39, 5.033], [3.702, 2.808, 8.867], [7.967, 6.163, 2.739], [9.954, 1.548, 9.776], [8.981, 6.622, 10.828], [1.812, 8.675, 2.156], [1.151, 3.897, 3.367], [9.529, 4.353, 6.297], [9.737, 4.082, 1.12], [6.672, 2.605, 6.027], [8.88, 4.306, 9.035], [4.563, 10.45, 2.184], [1.553, 3.298, 0.771], [9.235, 9.634, 9.793], [9.837, 7.289, 5.381], [1.946, 7.564, 4.572], [7.147, 9.385, 2.115], [7.174, 3.777, 1.065], [10.62, 9.549, 6.53], [6.895, 5.523, 6.09], [4.495, 8.049, 6.092], [3.822, 2.68, 5.294], [6.238, 1.829, 2.932], [0.805, 6.11, 10.103], [6.51, 7.355, 8.513], [2.57, 5.986, 1.992], [0.848, 3.221, 8.538], [10.534, 9.589, 3.783], [4.049, 5.466, 4.645], [0.838, 1.828, 6.321], [4.439, 7.612, 2.834], [6.351, 7.055, 0.233], [7.213, 1.789, 8.938], [9.259, 1.4, 7.217], [5.476, 1.9, 0.321], [5.063, 0.137, 7.462], [6.373, 10.358, 10.092], [2.451, 10.252, 6.798], [1.189, 0.486, 0.896]]}}, "structure_relaxed_by_dft": {"cubic_cell_side_angstrom": 10.868, "positions_angstrom": {"Al": [[10.802, 1.692, 8.0], [10.765, 7.806, 6.809], [2.254, 10.14, 8.68], [5.456, 2.963, 1.696]], "Ge": [[8.35, 4.567, 2.076], [4.083, 9.641, 6.686], [0.102, 8.338, 2.656], [4.513, 4.438, 8.874], [2.748, 7.376, 3.076]], "In": [[2.901, 9.972, 0.887], [5.175, 1.141, 9.292], [0.872, 10.79, 5.28], [2.761, 6.358, 6.051], [7.548, 5.897, 9.543], [4.624, 6.282, 1.068], [10.375, 7.858, 9.957], [8.003, 3.236, 7.397], [2.497, 7.238, 9.433], [8.545, 5.781, 4.839], [1.214, 1.927, 2.446], [5.325, 4.208, 5.58], [10.796, 5.066, 8.101], [6.419, 0.237, 1.202], [5.715, 9.038, 3.563], [5.455, 8.539, 9.79], [4.117, 1.053, 3.757], [8.44, 2.744, 10.53], [10.089, 10.835, 0.329], [6.531, 0.561, 6.009], [6.483, 7.566, 6.514], [1.902, 2.0, 10.123], [8.368, 1.67, 3.319], [2.503, 3.037, 6.905], [8.304, 10.842, 8.499], [8.07, 7.745, 1.372], [10.838, 3.374, 5.027], [8.872, 9.291, 5.181], [0.649, 5.15, 1.182], [3.177, 4.213, 3.247]], "O": [[1.5, 7.222, 7.45], [4.005, 4.89, 7.241], [8.479, 1.092, 1.223], [1.343, 9.0, 9.761], [7.48, 9.695, 6.911], [2.114, 0.506, 3.754], [10.045, 8.858, 1.219], [8.536, 3.817, 3.693], [7.216, 8.018, 4.647], [3.651, 2.42, 2.28], [3.3, 0.222, 9.962], [1.18, 0.65, 8.652], [1.345, 4.696, 6.27], [3.81, 5.59, 9.98], [7.788, 0.066, 4.455], [9.828, 6.98, 8.093], [10.731, 6.617, 2.584], [10.399, 1.634, 3.814], [6.227, 4.321, 8.967], [5.004, 4.598, 2.149], [3.75, 8.913, 8.442], [3.756, 8.104, 0.131], [4.873, 10.362, 5.016], [3.716, 2.8, 8.825], [7.943, 6.143, 2.746], [9.906, 1.5, 9.716], [8.998, 6.56, 10.857], [1.82, 8.628, 2.147], [1.121, 3.882, 3.357], [9.496, 4.366, 6.282], [9.726, 4.022, 1.137], [6.619, 2.626, 6.0], [8.886, 4.287, 9.022], [4.552, 10.423, 2.16], [1.535, 3.28, 0.764], [9.198, 9.575, 9.784], [9.803, 7.292, 5.406], [1.931, 7.589, 4.567], [7.152, 9.375, 2.104], [7.149, 3.783, 1.036], [10.548, 9.562, 6.57], [6.883, 5.509, 6.077], [4.471, 8.008, 6.068], [3.799, 2.713, 5.219], [6.214, 1.826, 2.919], [0.831, 6.086, 10.096], [6.484, 7.316, 8.488], [2.571, 5.954, 1.991], [0.853, 3.218, 8.523], [10.515, 9.562, 3.809], [3.996, 5.508, 4.619], [0.849, 1.834, 6.294], [4.457, 7.601, 2.818], [6.366, 7.026, 0.234], [7.197, 1.775, 8.874], [9.242, 1.442, 7.158], [5.487, 1.923, 0.293], [5.004, 0.17, 7.423], [6.363, 10.334, 10.061], [2.415, 10.19, 6.765], [1.183, 0.474, 0.887]]}}, "run_times": ["melt and quench on the learned potential PET-MAD-S 1.6 (with VASP's single points, to correct its pressure), 6 runs (98 to 103 atoms): 2,551 to 5,616 s each on 16 vCPUs (AMD EPYC).", "r²SCAN+rVV10 relaxation in VASP, 6 runs (98 to 103 atoms): 1,287 to 4,546 s each on 16 vCPUs (AMD EPYC, Intel Xeon).", "r²SCAN response to a field in VASP, 4 runs (98 to 103 atoms): 1,650 to 3,557 s each on 16 vCPUs (AMD EPYC).", "r²SCAN+rVV10 force constants in VASP, 4 runs (98 to 103 atoms): 1,112 to 2,415 s each on 16 vCPUs (AMD EPYC, Intel Xeon).", "r²SCAN+rVV10 elastic constants in VASP, 6 runs (98 to 103 atoms): 2,043 to 4,001 s each on 16 vCPUs (AMD EPYC).", "HSE06 levels in VASP, 4 runs (98 to 103 atoms): 177 to 411 s each on 16 vCPUs (AMD EPYC).", "r²SCAN optical spectrum in VASP, 4 runs (98 to 103 atoms): 1,453 to 2,501 s each on 16 vCPUs (AMD EPYC)."]}